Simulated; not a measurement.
{"formula": "CdUBr6", "space_group": "C2/m", "property": "band gap", "method": {"name": "HSE06, without phonons or spin–orbit coupling", "program": "dft", "known_error": "We have no test on such magnets, and in our tests on four magnetic dioxides of actinides HSE06 missed the measured gap by 0.3 eV on average."}, "notes": ["The least direct gap is taken within one spin.", "HSE06's band edges were sought on its k-mesh, at points where the ground state's bands lie at or near their edges, and where its own levels pointed to a narrower gap. So a place that symmetry doesn't fix is usually taken from those bands, and is only rough.", "HSE06 with spin–orbit coupling isn't set up here for magnets.", "Spin–orbit coupling, which is left out, splits a partly filled f shell, and may change this gap markedly.", "Coordinates of k are in the reciprocal axes of the conventional cell.", "The remaining notes are on the crystal's structure and ground state.", "A partly filled 5f shell has several states in r²SCAN, and a calculation can end in one that is up to 0.1 eV per atom above the lowest, with another gap and another ranking of the magnetic orders.", "The ground state's moments on uranium are the spins alone, without the orbital moments that spin–orbit coupling brings. The real moments on uranium, and their order, may be quite different, or they may vanish.", "r²SCAN puts the filled 5f levels of uranium too high and the empty ones too low, so the real gap may be much wider than r²SCAN's, as it was by 1.5 to 2 eV in our tests of three dioxides.", "r²SCAN+rVV10 can choose the wrong magnetic order, or give one to a crystal that really has none."], "caution": "The crystal's structure or ground state is in some doubt; see the notes after the results.", "values": {"band_gap_eV": 2.95, "gap_type": "indirect", "valence_top_at": "near k = (0.67, 0, −0.33)", "conduction_bottom_at": "zone-boundary point k = (0.5, 0.5, 0)", "least_direct_gap_eV": 3.01, "least_direct_gap_at": "near k = (0.67, 0, −0.33)", "band_gap_with_spin_orbit_eV": null}, "structure": {"cell": {"a": 6.729, "b": 11.61, "c": 6.901, "beta": 90.46}, "sites": [["Cd", "2a", 0, 0, 0], ["U", "2c", 0, 0, 0.5], ["Br", "4i", 0.3263, 0, 0.7503], ["Br", "8j", 0.1655, 0.1628, 0.2504]], "relaxed_in": "r²SCAN+rVV10", "starting_structure": "a calculated one from the Alexandria database"}, "ground_state": {"method": "r²SCAN+rVV10", "program": "dft", "energy_above_hull_meV_per_atom": 58, "band_gap_eV": 0.93, "magnetic_order": "ferromagnetic", "kind_of_order_is_decided_in_this_method": false}, "notes_on_the_results": {"notes": ["Both edges belong to the majority spin.", "The remaining notes are on the crystal's structure and ground state.", "The crystal's structure is within 0.1 Å of space group P-31m.", "The magnetic order is undecided, since the lowest states are too close to rank with confidence.", "The magnetic order is in doubt, since the runs that ranked the orders may have filled the orbitals differently."]}, "run_times": {"this_property": ["HSE06 single point with band energies, 2 runs (8 atoms, 3×3×3 k-mesh, bands at 6 k-points, spin-polarised): 1.7 to 3.3 min each on 16 vCPUs (Intel Xeon).", "PBEsol+U single point, 2 runs (8 atoms, 12 k-points, spin-polarised): 5 to 24 s each on 4 vCPUs (Intel Xeon).", "PBEsol+U search for the lowest filling of the orbitals (8 atoms, 12 k-points, spin-polarised, light settings): 69 s on 4 vCPUs (Intel Xeon).", "Together these used 87 vCPU-minutes."]}}